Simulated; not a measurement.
{"formula": "LiAc2BiO6", "space_group": "P2_1/c", "property": "orbital make-up of the electronic states", "method": {"name": "r²SCAN, with Löwdin's projections of the states", "program": "our DFT code", "known_error": "In our tests on 61 crystals, our DFT code and VASP agreed within 0.05 eV on a centre and 1 point on a share nine times in ten, but another choice of orbitals often changes a share by 10 to 60% of itself, and typically moves a centre by 0.1 eV, or by 0.3 for an early metal's d and 0.7 for a metal's p."}, "notes": ["Our DFT code projects the states on free atoms' orbitals, made orthogonal by Löwdin's method, and our own script averages over energy, so counts and shares are approximate.", "A shell's centre is the mean energy of the middle 80% of its filled states, over all its element's atoms, and its marks are the means around their 10% and 90% points. Its count includes its share of the bonds, so a formally empty shell has one too.", "What a shell has below the lowest energy that is counted, as in the 2s bands of N, O and F, is left out, so its count can be short.", "Energies are from the valence-band top, and states are counted down to −12 eV, or −17 for Bi 6s. A shell may have gaps between its marks, so its centre is a mean and needn't be a level. Weight in a distant band can pull a mark far out, and the centre too.", "The shares of the highest filled and the lowest empty state are means over any states that are degenerate with them. Those within 0.3 eV can differ, since a flatter band nearby can outweigh that state.", "The rest of the states lies in shells that aren't named, such as most elements' outer s, or in no orbital, as between the atoms. Most metals' empty p shells aren't projected on, so their neighbours' counts and shares take in part of that weight.", "The d shell of Ac is wide enough to take in part of the neighbours' states, so its weight in the filled states can be too high.", "The f shell of Ac is empty in the free atom, so its count is mixed in from other states, and its weight in the filled states depends much on the projection.", "These states are calculated without spin–orbit coupling, which would split Bi 6p.", "The remaining notes are on the crystal's structure and ground state.", "The gap in r²SCAN is typically 20 to 30% too narrow, by our tests."], "structure": {"cell": {"a": 5.843, "b": 5.945, "c": 10.095, "beta": 125.07}, "sites": [["Li", "2a", 0, 0, 0], ["Bi", "2d", 0.5, 0, 0.5], ["Ac", "4e", 0.2394, 0.0444, 0.749], ["O", "4e", 0.169, 0.2028, 0.4558], ["O", "4e", 0.2518, 0.7141, 0.453], ["O", "4e", 0.3392, 0.0258, 0.2537]], "relaxed_in": "r²SCAN", "starting_structure": "a calculated one from the Alexandria database"}, "values": {"filled_shells": {"Bi 6s": {"electrons_per_atom": 0.9, "centre_eV": -8.24, "lower_mark_eV": -8.9, "upper_mark_eV": -8.0}, "Bi 6p": {"electrons_per_atom": 1.1, "centre_eV": -3.59, "lower_mark_eV": -4.0, "upper_mark_eV": -2.7}, "Ac 6d": {"electrons_per_atom": 1.1, "centre_eV": -2.02, "lower_mark_eV": -4.0, "upper_mark_eV": -0.8}, "Ac 5f": {"electrons_per_atom": 0.4, "centre_eV": -1.69, "lower_mark_eV": -5.2, "upper_mark_eV": -0.5}, "O 2p": {"electrons_per_atom": 4.9, "centre_eV": -1.46, "lower_mark_eV": -3.6, "upper_mark_eV": -0.4}}, "shares_within_0.3_eV_of_the_valence_band_top_percent": {"O 2p": 93, "Ac 6d": 1, "Ac 5f": 1, "the rest": 4}, "shares_within_0.3_eV_of_the_conduction_band_bottom_percent": {"O 2p": 49, "Bi 6s": 26, "Ac 5f": 2, "Ac 6d": 1, "the rest": 22}, "shares_of_the_highest_filled_state_percent": {"O 2p": 94, "Ac 6d": 1, "the rest": 5}, "shares_of_the_lowest_empty_state_percent": {"O 2p": 45, "Bi 6s": 24, "Ac 5f": 2, "the rest": 30}}, "ground_state": {"method": "r²SCAN", "program": "our DFT code", "energy_above_hull_meV_per_atom": 0, "magnetic_order": "none"}, "run_times": {"this_property": ["Our DFT code, r²SCAN single point with density of states (20 atoms, 75 k-points, 700-point k-mesh for the density of states): 89 s on 16 vCPUs (Intel Xeon)."]}}